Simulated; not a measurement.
{"formula": "BaGe2S5", "space_group": "Fd-3m", "property": "large polarons", "method": {"name": "r²SCAN+rVV10, by Fröhlich's model and Feynman's solution of it, from the band masses, the Born charges and the vibrations at Γ, with the response to a field in r²SCAN", "program": "dft", "known_error": "In our tests on six simple semiconductors and halides, the electrons' coupling lay within 20% of the value that follows from measurements in five (listed by Devreese, arXiv:cond-mat/0004497) and was half of it in CuCl (whose measured phonon we took from memory), and holes, edges of d or f bands and compounds of Pb, Bi or Po weren't tested."}, "notes": ["Masses are in electron masses, at the polar phonons' energy from each band edge, and α is the Fröhlich coupling. The model leaves out short-range forces, which can trap a carrier whatever its α.", "The remaining notes are on the crystal's structure and ground state.", "The gap in r²SCAN+rVV10 is typically 20 to 30% too narrow, by our tests."], "caution": "Some of these results are doubtful; see the notes after them.", "values": {"electron_frohlich_coupling": null, "electron_polaron_binding_meV": null, "electron_polaron_mass_m_e": null, "hole_frohlich_coupling": null, "hole_polaron_binding_meV": null, "hole_polaron_mass_m_e": null, "mean_longitudinal_polar_phonon_meV": null}, "structure": {"origin_choice": 2, "cell": {"a": 14.936}, "sites": [["Ba", "16c", 0, 0, 0], ["Ge", "32e", 0.2913, 0.2913, 0.2913], ["S", "32e", 0.2083, 0.2083, 0.2083], ["S", "48f", 0.4501, 0.125, 0.125]], "relaxed_in": "r²SCAN+rVV10", "starting_structure": "a measured one from the Crystallography Open Database"}, "ground_state": {"method": "r²SCAN+rVV10", "program": "dft", "energy_above_hull_meV_per_atom": 0, "magnetic_order": "none"}, "notes_on_the_results": {"notes": ["A vibration at Γ is imaginary, at 27i cm⁻¹, so the crystal would distort. That vibration's kinetic energy is 68% Ba, 22% S and 10% Ge.", "ε∞ is 4.73. What follows is for the undistorted crystal, and leaves out any vibration that stays imaginary with the long wave's own field. By the others, 1/ε∞ − 1/ε₀, as a mean over directions, is 0.123. The longitudinal polar modes that screen most lie between 10 and 56 meV. One mean stands for them only roughly. Of all this, only ε∞ counts as a value.", "Electrons, at L: the conductivity mass is 0.79, and α uses ⟨√m⟩² = 1.0. Summed over the polar modes, α is 3.57, and with a mean phonon of 19 meV the length √(ħ/2mω) is 14.3 Å. The polaron is bound by 69.8 meV, and its mass is 2.9. With the band's anisotropy, the coupling is taken to add to the polaron's mass as α = 4.86 would in a round band. By direction and band, the masses run from about 0.51 to 8.4 or more, so one mass stands for them only roughly. None of these numbers for the electrons counts as a value, since the crystal would distort.", "Holes, at L: the conductivity mass is 0.91, and α uses ⟨√m⟩² = 1.0. Summed over the polar modes, α is 3.65, and with a mean phonon of 19 meV the length √(ħ/2mω) is 14.0 Å. The polaron is bound by 71.3 meV, and its mass is 2.7. With the band's anisotropy, the coupling is taken to add to the polaron's mass as α = 4.39 would in a round band. By direction and band, the masses run from about 0.63 to 4.0 or more, so one mass stands for them only roughly. None of these numbers for the holes counts as a value, since the crystal would distort."]}, "run_times": {"this_property": ["r²SCAN+rVV10 finite-difference Γ-point phonons with their ground state (32 atoms, 3×3×3 k-mesh): 1.9 min on 16 vCPUs (AMD EPYC).", "r²SCAN DFPT permittivity and Born charges with their ground state (32 atoms, 3×3×3 k-mesh, 3×3×3 k-mesh for the density and further k-points of its own for the field's response): 44 s on 16 vCPUs (AMD EPYC).", "r²SCAN+rVV10 single point with band energies (32 atoms, 16 k-points, bands at 35 k-points): 20 s on 16 vCPUs (AMD EPYC).", "Together these used 47 vCPU-minutes."]}}